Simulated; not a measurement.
{"formula": "Mn3SnN", "space_group": "Pm-3m", "property": "altermagnetism and spin splitting", "method": {"name": "r²SCAN", "program": "dft", "known_error": "Its classing of a given order agreed with a second analysis for all 137 antiferromagnets in our tests, so it is as sure as the calculated order and structure."}, "notes": ["In the calculated order, spins are opposed in half of the Mn–Mn pairs at 2.89 Å and in all at 4.09 Å. The real crystal's pattern can be another.", "The values leave out spin–orbit coupling.", "The remaining notes are on the crystal's structure and ground state.", "A non-collinear magnetic order, of which none was calculated, may be lower.", "r²SCAN can give a metal moments that are too large, or that the real one lacks, and can choose the wrong order.", "r²SCAN's large moments on Mn made several metals' volumes over 5% too large in our tests."], "caution": "The crystal's structure or ground state is in some doubt; see the notes after the results.", "values": {"is_altermagnet": false, "largest_spin_moment_within_a_sphere_μB": 3.17}, "measured": ["Measured: ordered moment 2.5 μB (powder, for Mn, 250 K, neutron diffraction)."], "structure": {"cell": {"a": 4.087}, "sites": [["Mn", "3c", 0, 0.5, 0.5], ["Sn", "1a", 0, 0, 0], ["N", "1b", 0.5, 0.5, 0.5]], "relaxed_in": "r²SCAN", "starting_structure": "a measured one from the Crystallography Open Database"}, "ground_state": {"method": "r²SCAN", "program": "dft", "energy_above_hull_meV_per_atom": 0, "magnetic_order": "antiferromagnetic", "kind_of_order_is_decided_in_this_method": false}, "notes_on_the_results": {"notes": ["It isn't an altermagnet, since a translation takes one spin's atoms to the other's, which makes the two spins' bands the same at every k-point. None of the orders that were searched is one.", "The remaining notes are on the crystal's structure and ground state.", "The magnetic order is undecided, since the lowest states are too close to rank with confidence.", "In its magnetic order, a distortion strains the crystal by up to 2.7%, which is averaged out in the structure that is given."]}}